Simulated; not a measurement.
{"formula": "Sc2Ir3Al9", "space_group": "Cmcm", "property": "electric field gradients and quadrupole couplings", "method": {"name": "r²SCAN", "program": "dft", "known_error": "These runs use's own PAW data, which differ from the ground state's."}, "notes": ["The gradients are for atoms at rest. Vzz is the tensor's principal value of largest size. A coupling is the size of eQVzz/h, for the isotope's tabulated quadrupole moment Q (Stone, IAEA, INDC(NDS)-0833, 2021). A site's number counts its element's sites in the structure's order.", "Spin–orbit coupling is left out, which can move the gradients at and beside Ir. In our tests it moved some heavy elements' by next to nothing, and Bi's in Bi₂Se₃ by over half."], "caution": "Some of these results are doubtful; see the notes after them.", "values": {"sites": {"Sc": {"Vzz_1e21_V_per_m2": 0.16, "asymmetry": 0.96, "isotope": "45Sc", "quadrupole_coupling_size_MHz": 0.837, "highest_NQR_line_MHz": 0.162}, "Ir1": {"Vzz_1e21_V_per_m2": -8.66, "asymmetry": 0.43, "Vzz_axis": "at 49° to its shortest bond (to Al)", "isotope": "191Ir", "quadrupole_coupling_size_MHz": 171, "highest_NQR_line_MHz": 88.0}, "Ir2": {"Vzz_1e21_V_per_m2": 4.8, "asymmetry": 0.58, "Vzz_axis": "at 56° to its shortest bond (to Al)", "isotope": "191Ir", "quadrupole_coupling_size_MHz": 94.6, "highest_NQR_line_MHz": 49.9}, "Al1": {"Vzz_1e21_V_per_m2": -2.43, "asymmetry": 0.55, "isotope": "27Al", "quadrupole_coupling_size_MHz": 8.6, "highest_NQR_line_MHz": 2.45}, "Al2": {"Vzz_1e21_V_per_m2": 3.81, "asymmetry": 0.11, "isotope": "27Al", "quadrupole_coupling_size_MHz": 13.5, "highest_NQR_line_MHz": 4.04}, "Al3": {"Vzz_1e21_V_per_m2": -2.64, "asymmetry": 0.63, "isotope": "27Al", "quadrupole_coupling_size_MHz": 9.34, "highest_NQR_line_MHz": 2.63}, "Al4": {"Vzz_1e21_V_per_m2": 2.33, "asymmetry": 0.1, "isotope": "27Al", "quadrupole_coupling_size_MHz": 8.25, "highest_NQR_line_MHz": 2.47}}}, "structure": {"cell": {"a": 12.848, "b": 7.461, "c": 9.272}, "sites": [["Sc", "8g", 0.1616, 0.1665, 0.25], ["Ir", "4a", 0, 0, 0], ["Ir", "8e", 0.3277, 0, 0], ["Al", "4c", 0, 0.8745, 0.25], ["Al", "8f", 0, 0.3316, 0.0567], ["Al", "8g", 0.1063, 0.554, 0.25], ["Al", "16h", 0.168, 0.1669, 0.5758]], "relaxed_in": "r²SCAN", "starting_structure": "a guess, made by putting other elements into another crystal's structure, and relaxing or resizing it with learned potentials"}, "ground_state": {"method": "r²SCAN", "program": "dft", "energy_above_hull_meV_per_atom": 0, "magnetic_order": "none"}, "notes_on_the_results": {"notes": ["At Ir1, a coarser mesh of k-points changes the gradient by 6%.", "At Ir2, a coarser mesh of k-points changes the gradient by 12%.", "By Löwdin's projections in the DFT code, Ir1's d orbitals hold 8.21 electrons, and dxy + dx²−y² − (dxz + dyz)/2 − dz² is 0.00, with z along the axis of Vzz; Ir2's d orbitals hold 8.22 electrons, and dxy + dx²−y² − (dxz + dyz)/2 − dz² is −0.01, with z along the axis of Vzz. These counts move charge from anions to cations, so they compare only between sites with like neighbours, and to about 0.03 electron. A positive imbalance makes Vzz more positive, but uneven p orbitals, which aren't counted, often outweigh it.", "The gradient at Ir1 and Ir2 is less sure than the known error says.", "At Sc, Al1, Al2, Al3 and Al4, a coarser mesh of k-points may change the gradient by up to a quarter, or by 0.04 × 10²¹ V/m² where it is small.", "Where the asymmetry is near 1, Vzz's sign and axis say little."]}, "run_times": {"this_property": ["r²SCAN single point with electric field gradients (28 atoms, 240 k-points): 2.4 min on 4 vCPUs (Intel Xeon).", "r²SCAN single point with electric field gradients on a coarser k-mesh as a check (28 atoms, 144 k-points): 31 s on 4 vCPUs (Intel Xeon).", "r²SCAN single point (28 atoms, 192 k-points): 23 s on 16 vCPUs (AMD EPYC).", "Together these used 18 vCPU-minutes."]}}